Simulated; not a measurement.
{"formula": "Tl2MnBr3Cl", "space_group": "Immm", "property": "refractive index and optical absorption", "method": {"name": "r²SCAN+U+rVV10 by independent particles, moved to HSE06's gap, without excitons, local fields, phonons or spin–orbit coupling", "program": "dft", "known_error": "We have no test on magnets, and in our tests on 54 other crystals with direct gaps over 1.2 eV, it missed the refractive index measured below the gap by 3% on average."}, "notes": ["In a magnet one shift for all transitions is crude, and those within an ion's own shell, which colour many such crystals, are missing. If p, d or f levels of Tl form a band edge, spin–orbit coupling mixes them, which can brighten a weak or forbidden transition, though not one that parity forbids, and can shrink the spread between polarisations.", "Spin–orbit coupling, which is left out, narrows the band gap by an estimated 0.31 eV, and may move the onsets by as much.", "The onsets share the error of HSE06's gap. In our tests on 44 magnetic insulators of 3d metals, HSE06 missed the measured gap, mostly an edge of absorption, by 0.7 eV on average, and was usually too wide.", "The remaining notes are on the crystal's structure and ground state.", "In our tests on five chlorides and bromides, the gap in r²SCAN with a U was up to 1.5 eV too narrow.", "With spin–orbit coupling a gap in r²SCAN+U+rVV10 is usually too narrow, so it needn't be nearer the real one than the gap without.", "r²SCAN+U+rVV10 can choose the wrong magnetic order, or give one to a crystal that really has none."], "values": {"refractive_index_at_long_wavelengths": 2.07, "electronic_permittivity": 4.31, "refractive_index_at_589_nm": 2.15, "refractive_index_at_589_nm_by_polarisation": {"along a": 2.13, "along b": 2.13, "along c": 2.19}, "birefringence_at_long_wavelengths": 0.054, "birefringence_at_589_nm": 0.062, "abbe_number": 20, "onset_of_direct_absorption_at_1_per_μm_eV": 4.35, "onset_above_band_gap_eV": 0.25, "onset_of_direct_absorption_at_10_per_μm_eV": 4.75, "direct_absorption_at_589_nm_per_μm": 0, "efficiency_of_an_ideal_solar_cell_0.5_μm_thick_by_direct_absorption_percent": 0.0}, "structure": {"cell": {"a": 4.932, "b": 5.235, "c": 16.539}, "sites": [["Tl", "4i", 0, 0, 0.3582], ["Mn", "2a", 0, 0, 0], ["Br", "2d", 0.5, 0, 0.5], ["Br", "4i", 0, 0, 0.1633], ["Cl", "2b", 0, 0.5, 0.5]], "relaxed_in": "r²SCAN+U+rVV10 (U = 1.7 eV on Mn)", "starting_structure": "a calculated one from the Alexandria database"}, "ground_state": {"method": "r²SCAN+U+rVV10", "program": "dft", "energy_above_hull_meV_per_atom": 30, "magnetic_order": "antiferromagnetic"}, "notes_on_the_results": {"notes": ["Every transition is moved up by 0.54 eV, which makes the least direct gap 4.10 eV, as in HSE06. That is also its band gap.", "The transition across r²SCAN+U+rVV10's least direct gap is weak: its Kane energy 2|p|²/m is 0.72 eV, as a mean over polarisations (2.2 along a, 0.00 along b and 0.00 along c). The first transition at that point whose mean Kane energy is 1 eV or more lies 0.59 eV higher.", "Some polarisation reaches 1 per μm at 4.11 eV, and at 4.50 eV all of them do, a spread of 0.39 eV. By axis, it is first reached at 4.11 eV along a, 4.50 eV along b and 4.36 eV along c. In between, the strongest absorption falls back to 2.0 per μm, at 4.33 eV.", "Up to 11 eV, the mean ε₂, smoothed by 0.1 eV, has a peak of 9.0 at 5.9 eV."]}, "run_times": {"this_property": ["HSE06 single point with band energies (14 atoms, 20 k-points, bands at 8 k-points, spin-polarised): 51 s on 16 vCPUs (Intel Xeon).", "r²SCAN+U+rVV10 single point with independent-particle optics (14 atoms, 90 k-points, 154 bands, k·p interpolation between the k-points, spin-polarised): 91 s on 16 vCPUs (Intel Xeon).", "r²SCAN+U+rVV10 single point with independent-particle optics (14 atoms, 90 k-points, 1 k-point for the optics, 46 empty bands, spin-polarised): 49 s on 16 vCPUs (Intel Xeon).", "Together these used 51 vCPU-minutes."]}}